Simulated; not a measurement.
{"material": "amorphous P₀.₆Zr₀.₄O₂.₃ on 4H-SiC", "family": "amorphous insulators on GaN and silicon carbide", "design": {"channel": "4H-SiC", "host": "P", "guest": "Zr", "share": 0.4, "nitrogen": 0}, "what": "one periodic stack of amorphous P₀.₆Zr₀.₄O₂.₃ and 4H-SiC(0001), with two interfaces", "formula": "Zr12C120H24O81P18Si120", "method": "Quenched from the melt with the learned potential PET-MAD, and partly relaxed in r²SCAN with the channel's inner planes held. The barriers use this stack's line-up, HSE06 edges for the channel, and dielectric-dependent PBE0 edges for the vibrating glass. The channel is two mirrored halves, whose backs are capped with hydrogen and face each other across a gap.", "check_against_measurements": {"summary": "Barriers for holes were compared with 18 photoemission values from three groups, mostly of simple oxides on GaN. A change of insulator within one group's values was 0.63 eV off, against 1.03 eV for predicting no change, but among the metal oxides alone it was hardly better than predicting no change. Barriers for electrons failed the same check (1.6 eV off, no better than no change), and oxynitrides, the interface's own dipole and the other properties are unchecked.", "properties": {"barrier for holes": {"bar": "missed, with an error in a change of 0.63 eV, where 0.5 was allowed and predicting no change gives 1.03", "least_change_taken_as_resolved": "0.65 eV"}}, "failed": {"barrier for electrons": "an error in a change of 1.63 eV, against a bar of 0.50 and 1.60 for predicting no change"}}, "known_limit": "Against 12 measured cases on GaN and SiC, ten of this method's conduction edges were within about 0.8 eV, as often high as low. MgO's was about 3 eV too low, and that of an oxide of Al and Ti 1.5 eV too high. So a change in the barrier for electrons between insulators was no better than predicting none.", "caveats": ["By our own rule, a cell is partly crystallised if its cations' strongest Bragg peak is over half a perfect crystal's. Glassy ones have 0.15 to 0.4 of it, and some lie between.", "The hybrid's gaps of these glasses can miss those of real films by about 2 eV either way. Silica's is 9.9 eV against a measured 8.9 (Afanas'ev and Stesmans, 2000), and MgO's barriers on GaN are 2.3 eV for holes and 0.1 for electrons, against a measured 1.2 and 2.8 (Supardan and colleagues, 2019)."], "quench_ps": 13.8, "partly_crystallised": false, "strongest_bragg_peak_of_the_cations": 0.276, "barriers_ev": {"electrons": 1.966, "holes": 2.477}, "r2scan_gap_at_one_k_point_ev": 1.736, "largest_force_left_ev_angstrom": 0.305, "structure_from_learned_potential": {"lattice_angstrom": [[9.228, 5.328, 0.0], [-9.228, 5.328, 0.0], [0.0, 0.0, 46.963]], "sites_fractional": [["Si", 0.0032, 0.5055, 0.5805], ["Si", 0.1657, 0.8354, 0.583], ["Si", 0.0055, 0.0089, 0.5849], ["Si", 0.166, 0.3381, 0.5835], ["Si", 0.3304, 0.6691, 0.5851], ["Si", 0.3387, 0.173, 0.5841], ["Si", 0.5067, 0.5076, 0.5849], ["Si", 0.6697, 0.8371, 0.5823], ["Si", 0.4973, 0.0001, 0.5832], ["Si", 0.6783, 0.3373, 0.5834], ["Si", 0.8347, 0.6688, 0.5832], ["Si", 0.8324, 0.1692, 0.5804], ["C", 0.1699, 0.6719, 0.5687], ["C", 0.333, 0.0038, 0.5705], ["C", 0.1721, 0.1727, 0.5706], ["C", 0.3367, 0.5043, 0.5718], ["C", 0.5002, 0.8344, 0.5709], ["C", 0.5079, 0.3388, 0.5721], ["C", 0.6693, 0.6708, 0.5699], ["C", 0.8365, 0.0038, 0.5701], ["C", 0.6646, 0.1672, 0.5695], ["C", 0.8349, 0.5036, 0.569], ["C", 0.0, 0.8383, 0.571], ["C", 0.9997, 0.3355, 0.5688], ["Si", 0.1677, 0.6678, 0.5294], ["Si", 0.3329, 0.0006, 0.5301], ["Si", 0.1678, 0.1675, 0.5303], ["Si", 0.3341, 0.501, 0.5307], ["Si", 0.4994, 0.8329, 0.5302], ["Si", 0.5014, 0.3344, 0.5305], ["Si", 0.6668, 0.6671, 0.5298], ["Si", 0.8341, 0.0003, 0.5297], ["Si", 0.6658, 0.1669, 0.5294], ["Si", 0.833, 0.5005, 0.5293], ["Si", 0.9999, 0.8343, 0.5303], ["Si", 0.0002, 0.3336, 0.5292], ["C", 0.1667, 0.5, 0.5166], ["C", 0.3333, 0.8333, 0.5166], ["C", 0.1667, 1.0, 0.5166], ["C", 0.3333, 0.3333, 0.5166], ["C", 0.5, 0.6667, 0.5166], ["C", 0.5, 0.1667, 0.5166], ["C", 0.6667, 0.5, 0.5166], ["C", 0.8333, 0.8333, 0.5166], ["C", 0.6667, 1.0, 0.5166], ["C", 0.8333, 0.3333, 0.5166], ["C", 0.0, 0.6667, 0.5166], ["C", 0.0, 0.1667, 0.5166], ["Si", 0.1667, 0.5, 0.4763], ["Si", 0.3333, 0.8333, 0.4763], ["Si", 0.1667, 1.0, 0.4763], ["Si", 0.3333, 0.3333, 0.4763], ["Si", 0.5, 0.6667, 0.4763], ["Si", 0.5, 0.1667, 0.4763], ["Si", 0.6667, 0.5, 0.4763], ["Si", 0.8333, 0.8333, 0.4763], ["Si", 0.6667, 1.0, 0.4763], ["Si", 0.8333, 0.3333, 0.4763], ["Si", 0.0, 0.6667, 0.4763], ["Si", 0.0, 0.1667, 0.4763], ["C", 0.1667, 0.6667, 0.4629], ["C", 0.3333, 0.0, 0.4629], ["C", 0.1667, 0.1667, 0.4629], ["C", 0.3333, 0.5, 0.4629], ["C", 0.5, 0.8333, 0.4629], ["C", 0.5, 0.3333, 0.4629], ["C", 0.6667, 0.6667, 0.4629], ["C", 0.8333, 0.0, 0.4629], ["C", 0.6667, 0.1667, 0.4629], ["C", 0.8333, 0.5, 0.4629], ["C", 0.0, 0.8333, 0.4629], ["C", 0.0, 0.3333, 0.4629], ["Si", 0.1667, 0.6667, 0.4227], ["Si", 0.3333, 0.0, 0.4227], ["Si", 0.1667, 0.1667, 0.4227], ["Si", 0.3333, 0.5, 0.4227], ["Si", 0.5, 0.8333, 0.4227], ["Si", 0.5, 0.3333, 0.4227], ["Si", 0.6667, 0.6667, 0.4227], ["Si", 0.8333, 0.0, 0.4227], ["Si", 0.6667, 0.1667, 0.4227], ["Si", 0.8333, 0.5, 0.4227], ["Si", 0.0, 0.8333, 0.4227], ["Si", 0.0, 0.3333, 0.4227], ["C", 1.0, 0.5, 0.4094], ["C", 0.1667, 0.8333, 0.4094], ["C", 0.0, 0.0, 0.4094], ["C", 0.1667, 0.3333, 0.4094], ["C", 0.3333, 0.6667, 0.4094], ["C", 0.3333, 0.1667, 0.4094], ["C", 0.5, 0.5, 0.4094], ["C", 0.6667, 0.8333, 0.4094], ["C", 0.5, 1.0, 0.4094], ["C", 0.6667, 0.3333, 0.4094], ["C", 0.8333, 0.6667, 0.4094], ["C", 0.8333, 0.1667, 0.4094], ["Si", 1.0, 0.5, 0.3691], ["Si", 0.1667, 0.8333, 0.3691], ["Si", 0.0, 0.0, 0.3691], ["Si", 0.1667, 0.3333, 0.3691], ["Si", 0.3333, 0.6667, 0.3691], ["Si", 0.3333, 0.1667, 0.3691], ["Si", 0.5, 0.5, 0.3691], ["Si", 0.6667, 0.8333, 0.3691], ["Si", 0.5, 1.0, 0.3691], ["Si", 0.6667, 0.3333, 0.3691], ["Si", 0.8333, 0.6667, 0.3691], ["Si", 0.8333, 0.1667, 0.3691], ["C", 0.1667, 0.6667, 0.3556], ["C", 0.3333, 0.0, 0.3556], ["C", 0.1667, 0.1667, 0.3556], ["C", 0.3333, 0.5, 0.3556], ["C", 0.5, 0.8333, 0.3556], ["C", 0.5, 0.3333, 0.3556], ["C", 0.6667, 0.6667, 0.3556], ["C", 0.8333, 0.0, 0.3556], ["C", 0.6667, 0.1667, 0.3556], ["C", 0.8333, 0.5, 0.3556], ["C", 0.0, 0.8333, 0.3556], ["C", 0.0, 0.3333, 0.3556], ["H", 0.1667, 0.6667, 0.3329], ["H", 0.3333, 0.0, 0.3329], ["H", 0.1667, 0.1667, 0.3329], ["H", 0.3333, 0.5, 0.3329], ["H", 0.5, 0.8333, 0.3329], ["H", 0.5, 0.3333, 0.3329], ["H", 0.6667, 0.6667, 0.3329], ["H", 0.8333, 0.0, 0.3329], ["H", 0.6667, 0.1667, 0.3329], ["H", 0.8333, 0.5, 0.3329], ["H", 0.0, 0.8333, 0.3329], ["H", 0.0, 0.3333, 0.3329], ["Si", 0.998, 0.5032, 0.0019], ["Si", 0.1619, 0.8297, 0.0019], ["Si", 0.9955, 0.0031, 0.0], ["Si", 0.1637, 0.3326, 0.0], ["Si", 0.322, 0.6602, 0.9984], ["Si", 0.3334, 0.1696, 0.0008], ["Si", 0.4946, 0.4943, 1.0], ["Si", 0.6494, 0.8324, 0.9967], ["Si", 0.4953, 0.9943, 0.9991], ["Si", 0.6597, 0.3326, 0.0006], ["Si", 0.8315, 0.6671, 0.0004], ["Si", 0.835, 0.1677, 0.9997], ["C", 0.1614, 0.6663, 0.0154], ["C", 0.3304, 0.9995, 0.0123], ["C", 0.1643, 0.166, 0.0136], ["C", 0.3306, 0.4964, 0.0131], ["C", 0.491, 0.8296, 0.0137], ["C", 0.4973, 0.3325, 0.0153], ["C", 0.6623, 0.6682, 0.0104], ["C", 0.8248, 0.9961, 0.0124], ["C", 0.665, 0.1658, 0.0117], ["C", 0.8277, 0.499, 0.0139], ["C", 0.9962, 0.8356, 0.0134], ["C", 0.9986, 0.3356, 0.0135], ["Si", 0.1664, 0.6667, 0.0543], ["Si", 0.3331, 0.9997, 0.0534], ["Si", 0.1666, 0.1668, 0.0537], ["Si", 0.3328, 0.4993, 0.0532], ["Si", 0.4986, 0.8326, 0.0532], ["Si", 0.4994, 0.3334, 0.0544], ["Si", 0.6657, 0.6676, 0.0526], ["Si", 0.8309, 0.9985, 0.053], ["Si", 0.6666, 0.1663, 0.053], ["Si", 0.8321, 0.4998, 0.0539], ["Si", 0.9992, 0.8339, 0.0537], ["Si", 0.0001, 0.334, 0.0537], ["C", 0.1667, 0.5, 0.0669], ["C", 0.3333, 0.8333, 0.0669], ["C", 0.1667, 1.0, 0.0669], ["C", 0.3333, 0.3333, 0.0669], ["C", 0.5, 0.6667, 0.0669], ["C", 0.5, 0.1667, 0.0669], ["C", 0.6667, 0.5, 0.0669], ["C", 0.8333, 0.8333, 0.0669], ["C", 0.6667, 1.0, 0.0669], ["C", 0.8333, 0.3333, 0.0669], ["C", 0.0, 0.6667, 0.0669], ["C", 0.0, 0.1667, 0.0669], ["Si", 0.1667, 0.5, 0.1072], ["Si", 0.3333, 0.8333, 0.1072], ["Si", 0.1667, 1.0, 0.1072], ["Si", 0.3333, 0.3333, 0.1072], ["Si", 0.5, 0.6667, 0.1072], ["Si", 0.5, 0.1667, 0.1072], ["Si", 0.6667, 0.5, 0.1072], ["Si", 0.8333, 0.8333, 0.1072], ["Si", 0.6667, 1.0, 0.1072], ["Si", 0.8333, 0.3333, 0.1072], ["Si", 0.0, 0.6667, 0.1072], ["Si", 0.0, 0.1667, 0.1072], ["C", 0.1667, 0.6667, 0.1207], ["C", 0.3333, 0.0, 0.1207], ["C", 0.1667, 0.1667, 0.1207], ["C", 0.3333, 0.5, 0.1207], ["C", 0.5, 0.8333, 0.1207], ["C", 0.5, 0.3333, 0.1207], ["C", 0.6667, 0.6667, 0.1207], ["C", 0.8333, 0.0, 0.1207], ["C", 0.6667, 0.1667, 0.1207], ["C", 0.8333, 0.5, 0.1207], ["C", 0.0, 0.8333, 0.1207], ["C", 0.0, 0.3333, 0.1207], ["Si", 0.1667, 0.6667, 0.1609], ["Si", 0.3333, 0.0, 0.1609], ["Si", 0.1667, 0.1667, 0.1609], ["Si", 0.3333, 0.5, 0.1609], ["Si", 0.5, 0.8333, 0.1609], ["Si", 0.5, 0.3333, 0.1609], ["Si", 0.6667, 0.6667, 0.1609], ["Si", 0.8333, 0.0, 0.1609], ["Si", 0.6667, 0.1667, 0.1609], ["Si", 0.8333, 0.5, 0.1609], ["Si", 0.0, 0.8333, 0.1609], ["Si", 0.0, 0.3333, 0.1609], ["C", 1.0, 0.5, 0.1741], ["C", 0.1667, 0.8333, 0.1741], ["C", 0.0, 0.0, 0.1741], ["C", 0.1667, 0.3333, 0.1741], ["C", 0.3333, 0.6667, 0.1741], ["C", 0.3333, 0.1667, 0.1741], ["C", 0.5, 0.5, 0.1741], ["C", 0.6667, 0.8333, 0.1741], ["C", 0.5, 1.0, 0.1741], ["C", 0.6667, 0.3333, 0.1741], ["C", 0.8333, 0.6667, 0.1741], ["C", 0.8333, 0.1667, 0.1741], ["Si", 1.0, 0.5, 0.2145], ["Si", 0.1667, 0.8333, 0.2145], ["Si", 0.0, 0.0, 0.2145], ["Si", 0.1667, 0.3333, 0.2145], ["Si", 0.3333, 0.6667, 0.2145], ["Si", 0.3333, 0.1667, 0.2145], ["Si", 0.5, 0.5, 0.2145], ["Si", 0.6667, 0.8333, 0.2145], ["Si", 0.5, 1.0, 0.2145], ["Si", 0.6667, 0.3333, 0.2145], ["Si", 0.8333, 0.6667, 0.2145], ["Si", 0.8333, 0.1667, 0.2145], ["C", 0.1667, 0.6667, 0.2279], ["C", 0.3333, 0.0, 0.2279], ["C", 0.1667, 0.1667, 0.2279], ["C", 0.3333, 0.5, 0.2279], ["C", 0.5, 0.8333, 0.2279], ["C", 0.5, 0.3333, 0.2279], ["C", 0.6667, 0.6667, 0.2279], ["C", 0.8333, 0.0, 0.2279], ["C", 0.6667, 0.1667, 0.2279], ["C", 0.8333, 0.5, 0.2279], ["C", 0.0, 0.8333, 0.2279], ["C", 0.0, 0.3333, 0.2279], ["H", 0.1667, 0.6667, 0.2507], ["H", 0.3333, 0.0, 0.2507], ["H", 0.1667, 0.1667, 0.2507], ["H", 0.3333, 0.5, 0.2507], ["H", 0.5, 0.8333, 0.2507], ["H", 0.5, 0.3333, 0.2507], ["H", 0.6667, 0.6667, 0.2507], ["H", 0.8333, 0.0, 0.2507], ["H", 0.6667, 0.1667, 0.2507], ["H", 0.8333, 0.5, 0.2507], ["H", 0.0, 0.8333, 0.2507], ["H", 0.0, 0.3333, 0.2507], ["O", 0.6484, 0.3716, 0.8361], ["P", 0.7829, 0.257, 0.6387], ["O", 0.7169, 0.7489, 0.6643], ["O", 0.6342, 0.3343, 0.9657], ["O", 0.6117, 0.8322, 0.9623], ["O", 0.4705, 0.9906, 0.7081], ["O", 0.4061, 0.8163, 0.9238], ["O", 0.3085, 0.6718, 0.6196], ["O", 0.8614, 0.668, 0.9651], ["O", 0.2512, 0.44, 0.7285], ["O", 0.5753, 0.7641, 0.7844], ["P", 0.954, 0.1021, 0.8264], ["O", 0.9926, 0.3574, 0.7632], ["Zr", 0.6945, 0.7489, 0.7157], ["O", 0.979, 0.9842, 0.8393], ["O", 0.6619, 0.168, 0.6595], ["P", 0.5471, 0.9124, 0.9406], ["O", 0.0967, 0.8078, 0.8769], ["O", 0.3191, 0.0843, 0.7358], ["O", 0.0216, 0.1974, 0.6915], ["O", 0.1384, 0.3027, 0.9654], ["O", 0.9255, 0.3296, 0.6543], ["Zr", 0.5807, 0.9541, 0.8012], ["O", 0.8223, 0.5323, 0.771], ["O", 0.3518, 0.0878, 0.6683], ["O", 0.5098, 0.5848, 0.7447], ["O", 0.2633, 0.8149, 0.673], ["P", 0.0162, 0.0808, 0.7107], ["O", 0.823, 0.0133, 0.6571], ["O", 0.2919, 0.6383, 0.9661], ["P", 0.4005, 0.4791, 0.7199], ["O", 0.1341, 0.8035, 0.9669], ["O", 0.722, 0.1457, 0.7306], ["O", 0.168, 0.5672, 0.8307], ["O", 0.1212, 0.5284, 0.8895], ["O", 0.144, 0.3371, 0.6174], ["O", 0.3563, 0.1813, 0.6196], ["O", 0.7896, 0.2498, 0.8447], ["O", 0.9891, 0.5249, 0.9669], ["O", 0.5198, 0.3451, 0.6593], ["P", 0.6739, 0.2423, 0.8257], ["O", 0.8237, 0.651, 0.6178], ["O", 0.3406, 0.278, 0.7683], ["O", 0.1093, 0.023, 0.6964], ["O", 0.1594, 0.8267, 0.6178], ["P", 0.4154, 0.2423, 0.7453], ["O", 0.248, 0.2511, 0.6595], ["O", 0.6771, 0.8372, 0.6176], ["O", 0.1612, 0.8, 0.8221], ["O", 0.418, 0.3413, 0.7178], ["P", 0.9156, 0.6047, 0.7004], ["Zr", 0.6829, 0.5512, 0.6484], ["O", 0.7681, 0.6326, 0.8579], ["Zr", 0.4685, 0.9743, 0.659], ["P", 0.0017, 0.1694, 0.9505], ["O", 0.786, 0.7306, 0.7519], ["P", 0.368, 0.223, 0.6519], ["O", 0.0164, 0.671, 0.9231], ["O", 0.6675, 0.0145, 0.9231], ["O", 0.4837, 0.5769, 0.6953], ["O", 0.6124, 0.5552, 0.7889], ["Zr", 0.2128, 0.7317, 0.8993], ["O", 0.998, 0.0298, 0.9651], ["O", 0.8889, 0.472, 0.7169], ["P", 0.4956, 0.3303, 0.951], ["O", 0.0043, 0.5151, 0.6145], ["O", 0.5713, 0.2854, 0.7485], ["O", 0.72, 0.3406, 0.62], ["O", 0.0691, 0.1389, 0.7403], ["O", 0.4894, 0.997, 0.6177], ["O", 0.5376, 0.0916, 0.8264], ["O", 0.3601, 0.1941, 0.9659], ["O", 0.4949, 0.987, 0.9645], ["O", 0.558, 0.8491, 0.6624], ["P", 0.5812, 0.0003, 0.7311], ["O", 0.6013, 0.87, 0.7248], ["O", 0.5327, 0.5206, 0.6195], ["O", 0.006, 0.1726, 0.9199], ["O", 0.8172, 0.4365, 0.881], ["O", 0.7205, 0.2564, 0.7941], ["Zr", 0.9988, 0.4188, 0.8573], ["O", 0.8678, 0.1728, 0.9653], ["P", 0.6983, 0.869, 0.6497], ["Zr", 0.0314, 0.1907, 0.6472], ["O", 0.4951, 0.3281, 0.9203], ["O", 0.386, 0.7955, 0.8114], ["O", 0.0417, 0.7449, 0.7135], ["O", 0.0092, 0.2321, 0.8466], ["O", 0.8142, 0.1653, 0.6159], ["Zr", 0.8049, 0.3439, 0.7541], ["O", 0.3206, 0.7842, 0.8614], ["O", 0.8726, 0.7481, 0.8018], ["O", 0.7698, 0.6069, 0.6984], ["O", 0.346, 0.509, 0.7874], ["O", 0.8664, 0.944, 0.7118], ["Zr", 0.2311, 0.9367, 0.7043], ["O", 0.9182, 0.5486, 0.836], ["O", 0.5196, 0.9796, 0.7616], ["O", 0.9486, 0.5986, 0.6684], ["O", 0.0132, 0.0342, 0.6191], ["P", 0.501, 0.6036, 0.7795], ["Zr", 0.1472, 0.3109, 0.7685], ["P", 0.9993, 0.6649, 0.9541], ["O", 0.7913, 0.0296, 0.8163], ["P", 0.7851, 0.6471, 0.7788], ["O", 0.0499, 0.1656, 0.7993], ["Zr", 0.1372, 0.6646, 0.641], ["P", 0.7817, 0.4982, 0.8556], ["O", 0.4944, 0.466, 0.9653], ["Zr", 0.9883, 0.7952, 0.8433], ["P", 0.2543, 0.7347, 0.8317]]}, "structure_after_r2scan": {"lattice_angstrom": [[9.228, 5.328, 0.0], [-9.228, 5.328, 0.0], [0.0, 0.0, 46.963]], "sites_fractional": [["Si", 0.0036, 0.5021, 0.581], ["Si", 0.1656, 0.8318, 0.5835], ["Si", 0.0049, 0.0049, 0.5851], ["Si", 0.1656, 0.3338, 0.584], ["Si", 0.3323, 0.6659, 0.5845], ["Si", 0.3374, 0.1677, 0.5843], ["Si", 0.5036, 0.5036, 0.5848], ["Si", 0.671, 0.8338, 0.5828], ["Si", 0.4981, 0.9971, 0.5835], ["Si", 0.6789, 0.3334, 0.5837], ["Si", 0.8326, 0.6629, 0.584], ["Si", 0.8321, 0.1652, 0.5806], ["C", 0.1701, 0.669, 0.5688], ["C", 0.3332, 0.0002, 0.5706], ["C", 0.1719, 0.169, 0.5708], ["C", 0.335, 0.5, 0.5713], ["C", 0.5022, 0.8323, 0.571], ["C", 0.5072, 0.3351, 0.5726], ["C", 0.6686, 0.6671, 0.5702], ["C", 0.8364, 0.0004, 0.5701], ["C", 0.6649, 0.1643, 0.5695], ["C", 0.8352, 0.5003, 0.5692], ["C", 0.9988, 0.8338, 0.5716], ["C", 0.9997, 0.3321, 0.5691], ["Si", 0.1676, 0.6673, 0.5295], ["Si", 0.3328, 0.9998, 0.5302], ["Si", 0.1677, 0.1669, 0.5304], ["Si", 0.3337, 0.5001, 0.5306], ["Si", 0.5, 0.8326, 0.5303], ["Si", 0.5016, 0.3337, 0.5307], ["Si", 0.6668, 0.6666, 0.53], ["Si", 0.8342, 0.9997, 0.5298], ["Si", 0.6658, 0.1664, 0.5295], ["Si", 0.8331, 0.5, 0.5295], ["Si", 0.9994, 0.8334, 0.5306], ["Si", 0.0002, 0.3331, 0.5294], ["C", 0.1667, 0.5, 0.5166], ["C", 0.3333, 0.8333, 0.5166], ["C", 0.1667, 1.0, 0.5166], ["C", 0.3333, 0.3333, 0.5166], ["C", 0.5, 0.6667, 0.5166], ["C", 0.5, 0.1667, 0.5166], ["C", 0.6667, 0.5, 0.5166], ["C", 0.8333, 0.8333, 0.5166], ["C", 0.6667, 1.0, 0.5166], ["C", 0.8333, 0.3333, 0.5166], ["C", 0.0, 0.6667, 0.5166], ["C", 0.0, 0.1667, 0.5166], ["Si", 0.1667, 0.5, 0.4763], ["Si", 0.3333, 0.8333, 0.4763], ["Si", 0.1667, 1.0, 0.4763], ["Si", 0.3333, 0.3333, 0.4763], ["Si", 0.5, 0.6667, 0.4763], ["Si", 0.5, 0.1667, 0.4763], ["Si", 0.6667, 0.5, 0.4763], ["Si", 0.8333, 0.8333, 0.4763], ["Si", 0.6667, 1.0, 0.4763], ["Si", 0.8333, 0.3333, 0.4763], ["Si", 0.0, 0.6667, 0.4763], ["Si", 0.0, 0.1667, 0.4763], ["C", 0.1667, 0.6667, 0.4629], ["C", 0.3333, 0.0, 0.4629], ["C", 0.1667, 0.1667, 0.4629], ["C", 0.3333, 0.5, 0.4629], ["C", 0.5, 0.8333, 0.4629], ["C", 0.5, 0.3333, 0.4629], ["C", 0.6667, 0.6667, 0.4629], ["C", 0.8333, 0.0, 0.4629], ["C", 0.6667, 0.1667, 0.4629], ["C", 0.8333, 0.5, 0.4629], ["C", 0.0, 0.8333, 0.4629], ["C", 0.0, 0.3333, 0.4629], ["Si", 0.1667, 0.6667, 0.4227], ["Si", 0.3333, 0.0, 0.4227], ["Si", 0.1667, 0.1667, 0.4227], ["Si", 0.3333, 0.5, 0.4227], ["Si", 0.5, 0.8333, 0.4227], ["Si", 0.5, 0.3333, 0.4227], ["Si", 0.6667, 0.6667, 0.4227], ["Si", 0.8333, 0.0, 0.4227], ["Si", 0.6667, 0.1667, 0.4227], ["Si", 0.8333, 0.5, 0.4227], ["Si", 0.0, 0.8333, 0.4227], ["Si", 0.0, 0.3333, 0.4227], ["C", 1.0, 0.5, 0.4094], ["C", 0.1667, 0.8333, 0.4094], ["C", 0.0, 0.0, 0.4094], ["C", 0.1667, 0.3333, 0.4094], ["C", 0.3333, 0.6667, 0.4094], ["C", 0.3333, 0.1667, 0.4094], ["C", 0.5, 0.5, 0.4094], ["C", 0.6667, 0.8333, 0.4094], ["C", 0.5, 1.0, 0.4094], ["C", 0.6667, 0.3333, 0.4094], ["C", 0.8333, 0.6667, 0.4094], ["C", 0.8333, 0.1667, 0.4094], ["Si", 1.0, 0.5, 0.3691], ["Si", 0.1667, 0.8333, 0.3691], ["Si", 0.0, 0.0, 0.3691], ["Si", 0.1667, 0.3333, 0.3691], ["Si", 0.3333, 0.6667, 0.3691], ["Si", 0.3333, 0.1667, 0.3691], ["Si", 0.5, 0.5, 0.3691], ["Si", 0.6667, 0.8333, 0.3691], ["Si", 0.5, 1.0, 0.3691], ["Si", 0.6667, 0.3333, 0.3691], ["Si", 0.8333, 0.6667, 0.3691], ["Si", 0.8333, 0.1667, 0.3691], ["C", 0.1667, 0.6667, 0.3556], ["C", 0.3333, 0.0, 0.3556], ["C", 0.1667, 0.1667, 0.3556], ["C", 0.3333, 0.5, 0.3556], ["C", 0.5, 0.8333, 0.3556], ["C", 0.5, 0.3333, 0.3556], ["C", 0.6667, 0.6667, 0.3556], ["C", 0.8333, 0.0, 0.3556], ["C", 0.6667, 0.1667, 0.3556], ["C", 0.8333, 0.5, 0.3556], ["C", 0.0, 0.8333, 0.3556], ["C", 0.0, 0.3333, 0.3556], ["H", 0.1667, 0.6667, 0.3329], ["H", 0.3333, 0.0, 0.3329], ["H", 0.1667, 0.1667, 0.3329], ["H", 0.3333, 0.5, 0.3329], ["H", 0.5, 0.8333, 0.3329], ["H", 0.5, 0.3333, 0.3329], ["H", 0.6667, 0.6667, 0.3329], ["H", 0.8333, 0.0, 0.3329], ["H", 0.6667, 0.1667, 0.3329], ["H", 0.8333, 0.5, 0.3329], ["H", 0.0, 0.8333, 0.3329], ["H", 0.0, 0.3333, 0.3329], ["Si", 0.9985, 0.5021, 0.0025], ["Si", 0.1627, 0.8295, 0.0015], ["Si", 0.9969, 0.004, 0.9999], ["Si", 0.1648, 0.3333, 0.0002], ["Si", 0.3223, 0.6607, 0.9978], ["Si", 0.3347, 0.1697, 0.0007], ["Si", 0.4958, 0.4951, 0.9998], ["Si", 0.654, 0.8337, 0.9975], ["Si", 0.4988, 0.9959, 0.9992], ["Si", 0.661, 0.3329, 0.0009], ["Si", 0.8329, 0.6667, 0.0001], ["Si", 0.8362, 0.1687, 0.0002], ["C", 0.1627, 0.6666, 0.0152], ["C", 0.3319, 0.9994, 0.0118], ["C", 0.1659, 0.1664, 0.0134], ["C", 0.3319, 0.498, 0.0126], ["C", 0.4926, 0.8297, 0.0134], ["C", 0.498, 0.3329, 0.0152], ["C", 0.6641, 0.6682, 0.0103], ["C", 0.8271, 0.9972, 0.0127], ["C", 0.6664, 0.1669, 0.012], ["C", 0.8285, 0.499, 0.014], ["C", 0.9973, 0.8363, 0.0129], ["C", 0.9998, 0.3356, 0.0138], ["Si", 0.1667, 0.6668, 0.0542], ["Si", 0.3332, 0.9994, 0.0532], ["Si", 0.1669, 0.1667, 0.0535], ["Si", 0.333, 0.4995, 0.053], ["Si", 0.4985, 0.8323, 0.0531], ["Si", 0.4994, 0.3333, 0.0543], ["Si", 0.6662, 0.6673, 0.0526], ["Si", 0.8314, 0.9988, 0.0531], ["Si", 0.6669, 0.1664, 0.0531], ["Si", 0.8321, 0.4997, 0.0539], ["Si", 0.9993, 0.8341, 0.0535], ["Si", 0.0003, 0.3341, 0.0538], ["C", 0.1667, 0.5, 0.0669], ["C", 0.3333, 0.8333, 0.0669], ["C", 0.1667, 1.0, 0.0669], ["C", 0.3333, 0.3333, 0.0669], ["C", 0.5, 0.6667, 0.0669], ["C", 0.5, 0.1667, 0.0669], ["C", 0.6667, 0.5, 0.0669], ["C", 0.8333, 0.8333, 0.0669], ["C", 0.6667, 1.0, 0.0669], ["C", 0.8333, 0.3333, 0.0669], ["C", 0.0, 0.6667, 0.0669], ["C", 0.0, 0.1667, 0.0669], ["Si", 0.1667, 0.5, 0.1072], ["Si", 0.3333, 0.8333, 0.1072], ["Si", 0.1667, 1.0, 0.1072], ["Si", 0.3333, 0.3333, 0.1072], ["Si", 0.5, 0.6667, 0.1072], ["Si", 0.5, 0.1667, 0.1072], ["Si", 0.6667, 0.5, 0.1072], ["Si", 0.8333, 0.8333, 0.1072], ["Si", 0.6667, 1.0, 0.1072], ["Si", 0.8333, 0.3333, 0.1072], ["Si", 0.0, 0.6667, 0.1072], ["Si", 0.0, 0.1667, 0.1072], ["C", 0.1667, 0.6667, 0.1207], ["C", 0.3333, 0.0, 0.1207], ["C", 0.1667, 0.1667, 0.1207], ["C", 0.3333, 0.5, 0.1207], ["C", 0.5, 0.8333, 0.1207], ["C", 0.5, 0.3333, 0.1207], ["C", 0.6667, 0.6667, 0.1207], ["C", 0.8333, 0.0, 0.1207], ["C", 0.6667, 0.1667, 0.1207], ["C", 0.8333, 0.5, 0.1207], ["C", 0.0, 0.8333, 0.1207], ["C", 0.0, 0.3333, 0.1207], ["Si", 0.1667, 0.6667, 0.1609], ["Si", 0.3333, 0.0, 0.1609], ["Si", 0.1667, 0.1667, 0.1609], ["Si", 0.3333, 0.5, 0.1609], ["Si", 0.5, 0.8333, 0.1609], ["Si", 0.5, 0.3333, 0.1609], ["Si", 0.6667, 0.6667, 0.1609], ["Si", 0.8333, 0.0, 0.1609], ["Si", 0.6667, 0.1667, 0.1609], ["Si", 0.8333, 0.5, 0.1609], ["Si", 0.0, 0.8333, 0.1609], ["Si", 0.0, 0.3333, 0.1609], ["C", 1.0, 0.5, 0.1741], ["C", 0.1667, 0.8333, 0.1741], ["C", 0.0, 0.0, 0.1741], ["C", 0.1667, 0.3333, 0.1741], ["C", 0.3333, 0.6667, 0.1741], ["C", 0.3333, 0.1667, 0.1741], ["C", 0.5, 0.5, 0.1741], ["C", 0.6667, 0.8333, 0.1741], ["C", 0.5, 1.0, 0.1741], ["C", 0.6667, 0.3333, 0.1741], ["C", 0.8333, 0.6667, 0.1741], ["C", 0.8333, 0.1667, 0.1741], ["Si", 1.0, 0.5, 0.2145], ["Si", 0.1667, 0.8333, 0.2145], ["Si", 0.0, 0.0, 0.2145], ["Si", 0.1667, 0.3333, 0.2145], ["Si", 0.3333, 0.6667, 0.2145], ["Si", 0.3333, 0.1667, 0.2145], ["Si", 0.5, 0.5, 0.2145], ["Si", 0.6667, 0.8333, 0.2145], ["Si", 0.5, 1.0, 0.2145], ["Si", 0.6667, 0.3333, 0.2145], ["Si", 0.8333, 0.6667, 0.2145], ["Si", 0.8333, 0.1667, 0.2145], ["C", 0.1667, 0.6667, 0.2279], ["C", 0.3333, 0.0, 0.2279], ["C", 0.1667, 0.1667, 0.2279], ["C", 0.3333, 0.5, 0.2279], ["C", 0.5, 0.8333, 0.2279], ["C", 0.5, 0.3333, 0.2279], ["C", 0.6667, 0.6667, 0.2279], ["C", 0.8333, 0.0, 0.2279], ["C", 0.6667, 0.1667, 0.2279], ["C", 0.8333, 0.5, 0.2279], ["C", 0.0, 0.8333, 0.2279], ["C", 0.0, 0.3333, 0.2279], ["H", 0.1667, 0.6667, 0.2507], ["H", 0.3333, 0.0, 0.2507], ["H", 0.1667, 0.1667, 0.2507], ["H", 0.3333, 0.5, 0.2507], ["H", 0.5, 0.8333, 0.2507], ["H", 0.5, 0.3333, 0.2507], ["H", 0.6667, 0.6667, 0.2507], ["H", 0.8333, 0.0, 0.2507], ["H", 0.6667, 0.1667, 0.2507], ["H", 0.8333, 0.5, 0.2507], ["H", 0.0, 0.8333, 0.2507], ["H", 0.0, 0.3333, 0.2507], ["O", 0.6961, 0.3467, 0.8346], ["P", 0.7858, 0.2499, 0.6388], ["O", 0.7245, 0.7451, 0.6656], ["O", 0.6364, 0.335, 0.9659], ["O", 0.6247, 0.8382, 0.9627], ["O", 0.4751, 0.9608, 0.7094], ["O", 0.4271, 0.8174, 0.925], ["O", 0.3171, 0.6666, 0.619], ["O", 0.8631, 0.665, 0.9646], ["O", 0.2735, 0.4233, 0.7285], ["O", 0.6029, 0.7405, 0.7821], ["P", 0.9838, 0.071, 0.8288], ["O", 0.0064, 0.3286, 0.7621], ["Zr", 0.7159, 0.7271, 0.7175], ["O", 0.0175, 0.9523, 0.837], ["O", 0.6667, 0.1645, 0.6603], ["P", 0.5657, 0.9207, 0.9413], ["O", 0.1318, 0.7945, 0.8786], ["O", 0.3266, 0.0565, 0.7373], ["O", 0.0263, 0.1759, 0.6931], ["O", 0.1396, 0.3047, 0.9655], ["O", 0.9285, 0.3174, 0.6543], ["Zr", 0.6136, 0.929, 0.8025], ["O", 0.8319, 0.4873, 0.7733], ["O", 0.356, 0.0761, 0.6687], ["O", 0.533, 0.5534, 0.7443], ["O", 0.273, 0.8078, 0.6725], ["P", 0.0279, 0.063, 0.7123], ["O", 0.8223, 0.0071, 0.6586], ["O", 0.2903, 0.6403, 0.9654], ["P", 0.419, 0.4525, 0.7195], ["O", 0.1336, 0.8002, 0.9664], ["O", 0.7278, 0.1065, 0.7308], ["O", 0.2137, 0.5349, 0.8362], ["O", 0.1444, 0.5072, 0.8943], ["O", 0.1467, 0.329, 0.6181], ["O", 0.3492, 0.1665, 0.6198], ["O", 0.8703, 0.2588, 0.8325], ["O", 0.989, 0.5209, 0.9674], ["O", 0.5184, 0.3313, 0.6579], ["P", 0.7212, 0.2195, 0.8234], ["O", 0.8124, 0.6357, 0.6186], ["O", 0.3598, 0.258, 0.7686], ["O", 0.1149, 0.0002, 0.6973], ["O", 0.1601, 0.821, 0.6182], ["P", 0.4282, 0.2154, 0.7455], ["O", 0.2475, 0.236, 0.6606], ["O", 0.6872, 0.8319, 0.6181], ["O", 0.2029, 0.7653, 0.8249], ["O", 0.4268, 0.3097, 0.7174], ["P", 0.9309, 0.5849, 0.7007], ["Zr", 0.6647, 0.5421, 0.6484], ["O", 0.8037, 0.593, 0.8614], ["Zr", 0.4777, 0.9691, 0.6594], ["P", 0.0026, 0.1727, 0.9507], ["O", 0.8086, 0.6929, 0.7526], ["P", 0.3658, 0.2068, 0.6521], ["O", 0.0199, 0.6581, 0.923], ["O", 0.6837, 0.0237, 0.9235], ["O", 0.5041, 0.5478, 0.6946], ["O", 0.6303, 0.5266, 0.7898], ["Zr", 0.2315, 0.7113, 0.9041], ["O", 0.9982, 0.0324, 0.9647], ["O", 0.8921, 0.4476, 0.7169], ["P", 0.4987, 0.3305, 0.9511], ["O", 0.0058, 0.5095, 0.615], ["O", 0.5836, 0.2564, 0.7474], ["O", 0.723, 0.3326, 0.6202], ["O", 0.0884, 0.1225, 0.7415], ["O", 0.493, 0.9942, 0.6181], ["O", 0.5996, 0.0689, 0.8324], ["O", 0.3628, 0.1942, 0.9657], ["O", 0.5087, 0.9933, 0.9644], ["O", 0.556, 0.8343, 0.6611], ["P", 0.5844, 0.9623, 0.7318], ["O", 0.6031, 0.8322, 0.7235], ["O", 0.5198, 0.5159, 0.6196], ["O", 0.0087, 0.1792, 0.9199], ["O", 0.8413, 0.3777, 0.8805], ["O", 0.7163, 0.1986, 0.7905], ["Zr", 0.0396, 0.3833, 0.8623], ["O", 0.8701, 0.1764, 0.9656], ["P", 0.702, 0.8614, 0.6505], ["Zr", 0.0333, 0.1812, 0.6479], ["O", 0.4995, 0.3279, 0.9204], ["O", 0.4344, 0.7687, 0.8184], ["O", 0.0531, 0.7209, 0.7159], ["O", 0.029, 0.1805, 0.8532], ["O", 0.8116, 0.1551, 0.616], ["Zr", 0.8169, 0.3087, 0.7522], ["O", 0.3486, 0.7535, 0.8672], ["O", 0.8935, 0.706, 0.8033], ["O", 0.79, 0.5952, 0.6963], ["O", 0.3691, 0.491, 0.7871], ["O", 0.8779, 0.9266, 0.7156], ["Zr", 0.2364, 0.9127, 0.7055], ["O", 0.9695, 0.5301, 0.8406], ["O", 0.5279, 0.9377, 0.7626], ["O", 0.9796, 0.5839, 0.6702], ["O", 0.0112, 0.0275, 0.6194], ["P", 0.5245, 0.5791, 0.779], ["Zr", 0.1674, 0.2926, 0.7698], ["P", 0.0001, 0.6596, 0.954], ["O", 0.8212, 0.9941, 0.8179], ["P", 0.8038, 0.6096, 0.78], ["O", 0.0785, 0.1604, 0.8027], ["Zr", 0.1483, 0.6595, 0.6404], ["P", 0.8222, 0.4633, 0.857], ["O", 0.4959, 0.4657, 0.9651], ["Zr", 0.0254, 0.7623, 0.8447], ["P", 0.2944, 0.7028, 0.8371]]}, "definitions": "The barrier for holes is the channel's valence edge less the insulator's, and that for electrons is the insulator's conduction edge less the channel's. By our own rule, the glass's valence edge passes over one filled level for every 20 anions, which in oxides usually puts it 0.2 to 0.7 eV under the highest, and with nitrogen can put it further. Its conduction edge passes over up to as many empty levels that are spread over fewer than ten atoms.", "run_times": ["r²SCAN and HSE06 on the channel's crystal (8 atoms): 8 s on 16 vCPUs (Intel Xeon).", "melt, quench and vibrations of the glass with PET-MAD, 6 runs (99 atoms): 1,820 to 2,513 s each on 4 vCPUs (AMD EPYC).", "r²SCAN relaxation of the glass in the DFT code, 6 runs (99 atoms): 142 to 941 s each on 16 vCPUs (AMD EPYC, Intel Xeon).", "levels of the glass in the DFT code, once with HSE06 and twice with dielectric-dependent PBE0, 6 runs (99 atoms): 174 to 318 s each on 16 vCPUs (AMD EPYC).", "melt and quench of the insulator on the channel with PET-MAD, 10 runs (279 atoms): 937 to 1,573 s each on 16 vCPUs (AMD EPYC, Intel Xeon).", "r²SCAN relaxation of the stack in the DFT code, 10 runs (375 atoms): 216 to 715 s each on 16 vCPUs (Intel Xeon)."]}